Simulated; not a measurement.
{"formula": "CsRbAgSb", "space_group": "Ama2", "property": "relaxed structure and formation energy", "method": {"name": "r²SCAN+rVV10", "program": "dft"}, "notes": ["A learned potential took the relaxation's first steps, and DFT finished it. No distortion of lower symmetry was looked for, except any that an order of spins or orbitals brings, so the crystal may be unstable against one.", "The values with spin–orbit coupling rest on a further run, with no atom moved. All the others leave it out.", "The hull is built from a list of measured and predicted phases of these elements, in the same method. Most of those were relaxed by a learned potential and then loosely by DFT, which in a few left the potential's cell as it was.", "In our tests the cohesive energies of 22 transition metals missed by 0.4 eV per atom on average, and a compound carries its elements' errors in proportion.", "The formation energy is relative to bcc Cs, bcc Rb, fcc Ag and rhombohedral Sb.", "The gap in r²SCAN+rVV10 is typically 20 to 30% too narrow, by our tests."], "structure": {"cell": {"a": 6.602, "b": 8.428, "c": 11.22}, "sites": [["Cs", "4b", 0.25, 0.1516, 0], ["Rb", "4b", 0.25, 0.1535, 0.3378], ["Ag", "4a", 0, 0, 0.6749], ["Sb", "4b", 0.25, 0.2517, 0.6676]], "relaxed_in": "r²SCAN+rVV10", "before_relaxation": {"source": "a calculated one from the Open Quantum Materials Database", "space_group": "Ama2", "cell": {"a": 6.806, "b": 8.495, "c": 11.417}, "sites": [["Cs", "4b", 0.25, 0.1543, 0], ["Rb", "4b", 0.25, 0.1555, 0.3382], ["Ag", "4a", 0, 0, 0.6721], ["Sb", "4b", 0.25, 0.2507, 0.6663]]}}, "values": {"formation_energy_eV_per_atom": -0.478, "energy_above_hull_meV_per_atom": 10, "cohesive_energy_eV_per_atom": 2.37, "band_gap_eV": 1.49, "gap_is_direct": true, "least_direct_gap_eV": 1.49, "density_g_per_cm3": 4.77, "volume_Å3_per_atom": 39.02, "magnetic_order": "none", "formation_energy_with_spin_orbit_eV_per_atom": -0.478, "band_gap_with_spin_orbit_eV": 1.47, "least_direct_gap_with_spin_orbit_eV": 1.48, "dimensions_of_bonding": 3, "is_polar": true, "nearest_neighbours_Å": {"Ag–Sb": 2.69, "Cs–Rb": 3.79}, "neighbours": {"Cs": "5 Rb at 3.79 to 4.60 Å, 4 Sb (1 at 3.82, 1 at 3.86 and 2 at 3.89 Å), 4 Ag (2 at 3.90 and 2 at 4.20 Å) and 2 Cs at 4.17 Å", "Rb": "5 Cs at 3.79 to 4.60 Å, 4 Sb (1 at 3.79, 1 at 3.89 and 2 at 3.90 Å), 4 Ag (2 at 3.82 and 2 at 4.32 Å) and 2 Rb at 4.19 Å", "Ag": "2 Sb at 2.69 Å (177° apart), 2 Ag at 3.30 Å, 4 Rb (2 at 3.82 and 2 at 4.32 Å) and 4 Cs (2 at 3.90 and 2 at 4.20 Å)", "Sb": "2 Ag at 2.69 Å (76° apart), 4 Rb (1 at 3.79, 1 at 3.89 and 2 at 3.90 Å) and 4 Cs (1 at 3.82, 1 at 3.86 and 2 at 3.89 Å)"}, "lowest_mixture_of_other_formulas": [{"formula": "Cs2AgSb", "space_group": "Cmcm", "share_of_atoms": 0.5, "formation_energy_eV_per_atom": -0.504, "structure_is_by_analogy": true}, {"formula": "Rb2AgSb", "space_group": "Cmcm", "share_of_atoms": 0.5, "formation_energy_eV_per_atom": -0.466, "structure_is_by_analogy": true}], "energy_above_that_mixture_meV_per_atom": 7}, "notes_on_the_results": {"notes": ["The crystal lies 10 meV per atom above another structure of this formula, one from OQMD in space group P2_1/m. That structure has a formation energy of −0.488 eV per atom and 38.8 Å³ per atom, and is listed with 8 atoms in its primitive cell. On its own mesh of k-points, that structure's gap is 1.4 eV in r²SCAN+rVV10.", "No moments survive from a start with parallel spins.", "The band gap is direct, at Γ."], "on_the_method": {"known_error": "On compounds with a large volume per atom in our tests, it missed measured formation enthalpies by 0.06 eV per atom and volumes by 1.7% on average. Its competing phases and elements may have used any of our builds. Put on one zero, their energies agreed within 0.13 meV per atom in nine of ten, but about one magnetic run in fifty ended in another state."}}, "run_times": {"relaxation_and_ground_state": ["The learned potential PET-MAD, first guess at the structure, which DFT may not use (8 atoms): 10 s on 4 vCPUs (AMD EPYC).", "r²SCAN+rVV10 single point, 2 runs (8 atoms): 13 s (3×3×3 k-mesh) and 29 s (36 k-points, spin-polarised) on 4 vCPUs (Intel Xeon).", "r²SCAN+rVV10 relaxation (8 atoms, 36 k-points, 6 steps): 32 s on 4 vCPUs (Intel Xeon).", "r²SCAN+rVV10 relaxation (8 atoms, 144 k-points, 2 steps): 15 s on 16 vCPUs (Intel Xeon).", "r²SCAN+rVV10 single point with band energies, 2 runs (8 atoms, 36 k-points): 18 s (bands at 4 k-points) and 39 s (bands at 55 k-points) on 4 vCPUs (Intel Xeon).", "r²SCAN+rVV10+SOC single point with band energies (8 atoms, 3×3×3 k-mesh, bands at 11 k-points): 16 s on 16 vCPUs (Intel Xeon).", "Together these used 18 vCPU-minutes."]}}